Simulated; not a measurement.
{"series": "RhO(hfac)* → Rh(hfac)* + O* (hfac is hexafluoroacetylacetonate, C5HO2F6), on the clean faces of conductors", "what_changes": "the face", "about": "These values are gathered from the members' own records, and the series may have further members that aren't given here. A pair of members is compared in the methods that have both. The methods disagree on it if two put it in opposite orders, each by more than any stated margin, and it's otherwise too close to tell if one is within that margin. Signs are counted likewise. A percentage is null where the mean size is within the margin. Agreement between methods doesn't show that they're right.", "quantities": [{"quantity": "the reaction's energy, in eV", "methods_and_checks": ["Plane-wave PAW DFT. rev-vdW-DF2 made the structures and vibrations, from starts that learned potentials proposed, and r²SCAN+rVV10, optB88-vdW and RPBE are single points on those structures. optB88-vdW is close kin to rev-vdW-DF2, so their agreement shows little, and RPBE has no dispersion, so it binds large fragments too weakly. A star marks what is adsorbed. Each fragment is alone in its cell on a clean face, where a film that grows is crowded and rough. Energies are electronic, with no zero-point energy unless they say so. Against 9 binding energies of H, O and small molecules on Ru, Rh and Ir, derived from measurements, the mean absolute error was 0.33 eV (29% of the mean size) in rev-vdW-DF2, 0.49 (43%) in r²SCAN+rVV10, 0.33 (29%) in optB88-vdW and 0.29 (25%) in RPBE. In rev-vdW-DF2, all of them were too strong. RPBE's error is mostly that of NH₃ and two alkanes, which it binds too weakly or not at all. In rev-vdW-DF2, 7 differences between them of over 0.2 eV (0.61 on average) were 25% off, and 100% had the right sign. So rev-vdW-DF2 missed our pass mark (0.2 eV and 25%, with differences under 50% off and 85% right in sign). Trends between faces are barely tested. No measured case had a halogen, a precursor or a large ligand, or was on Mo or a compound. In all 26 whole reactions that were checked against tabulated enthalpies (of metal halides, carbonyls and RuO₄), all four methods put the way from the gaseous precursor to the film too far uphill, by a mean 1.6 to 1.9 eV a molecule (47% to 57% of the mean size). Their spread doesn't show this error, and how it's shared among the steps is unknown."], "members": [{"member": "Rh(100)", "rev-vdW-DF2": 0.17, "r²SCAN+rVV10": 0.19, "optB88-vdW": 0.15, "RPBE": 0.09}, {"member": "Rh(111)", "rev-vdW-DF2": 0.21, "r²SCAN+rVV10": 0.22, "optB88-vdW": 0.19, "RPBE": 0.19}, {"member": "Rh(211)", "rev-vdW-DF2": 0.02, "r²SCAN+rVV10": 0.1, "optB88-vdW": -0.02, "RPBE": -0.36}], "agreement": {"margin": 0.05, "all methods but RPBE": {"on_each_member's_sign": {"agree": 2, "disagree": 0, "too_close_to_tell": 1}, "on_each_pair's_order": {"agree": 2, "disagree": 0, "too_close_to_tell": 1}}, "all methods": {"on_each_member's_sign": {"agree": 2, "disagree": 1}, "on_each_pair's_order": {"agree": 2, "disagree": 0, "too_close_to_tell": 1}}, "r²SCAN+rVV10 against rev-vdW-DF2": {"on_each_member's_sign": {"agree": 2, "disagree": 0, "too_close_to_tell": 1}, "on_each_pair's_order": {"agree": 2, "disagree": 0, "too_close_to_tell": 1}, "mean_difference": 0.0367, "mean_absolute_difference_as_percent_of_the_mean_size": 27.5, "mean_absolute_difference_in_changes_between_members_as_percent_of_their_mean_size": 36.8}, "optB88-vdW against rev-vdW-DF2": {"on_each_member's_sign": {"agree": 2, "disagree": 0, "too_close_to_tell": 1}, "on_each_pair's_order": {"agree": 2, "disagree": 0, "too_close_to_tell": 1}, "mean_difference": -0.0267, "mean_absolute_difference_as_percent_of_the_mean_size": 20.0, "mean_absolute_difference_in_changes_between_members_as_percent_of_their_mean_size": 10.5}, "RPBE against rev-vdW-DF2": {"on_each_member's_sign": {"agree": 2, "disagree": 0, "too_close_to_tell": 1}, "on_each_pair's_order": {"agree": 2, "disagree": 0, "too_close_to_tell": 1}, "mean_difference": -0.16, "mean_absolute_difference_as_percent_of_the_mean_size": 120.0, "mean_absolute_difference_in_changes_between_members_as_percent_of_their_mean_size": 189.5}}}, {"quantity": "the barrier, as the rise from the reactants to the highest of them, the top and the products, in eV", "methods_and_checks": ["Plane-wave PAW DFT. rev-vdW-DF2 made the structures and vibrations, from starts that learned potentials proposed, and r²SCAN+rVV10, optB88-vdW and RPBE are single points on those structures. optB88-vdW is close kin to rev-vdW-DF2, so their agreement shows little, and RPBE has no dispersion, so it binds large fragments too weakly. A star marks what is adsorbed. Each fragment is alone in its cell on a clean face, where a film that grows is crowded and rough. Energies are electronic, with no zero-point energy unless they say so. Against 15 barriers of small molecules on Ru, Rh, Ir and NiAl, derived from measurements (three are those of functionals that match molecular beams, one of them RPBE), the mean absolute error was 0.41 eV (46% of the mean size) in rev-vdW-DF2, 0.50 (55%) in r²SCAN+rVV10, 0.35 (39%) in optB88-vdW and 0.16 (18%) in RPBE. On average rev-vdW-DF2 put the 7 from the gas 0.56 eV (77%) too low, the 5 splittings on the surface 0.29 eV (31%) too low and the 3 recombinations 0.28 eV (22%) too high. In rev-vdW-DF2, 29 differences between them of over 0.2 eV (0.87 on average) were 58% off, and 86% had the right sign. So rev-vdW-DF2 missed our pass mark (0.2 eV and 25%, with differences under 50% off and 85% right in sign). RPBE met it. Trends between faces are barely tested. No measured case had a halogen, a precursor or a large ligand, or was on Mo or a silicide. In all 26 whole reactions that were checked against tabulated enthalpies (of metal halides, carbonyls and RuO₄), all four methods put the way from the gaseous precursor to the film too far uphill, by a mean 1.6 to 1.9 eV a molecule (47% to 57% of the mean size). Their spread doesn't show this error, and how it's shared among the steps is unknown."], "members": [{"member": "Rh(100)", "rev-vdW-DF2": 0.52, "r²SCAN+rVV10": 0.56, "optB88-vdW": 0.5, "RPBE": 0.45}, {"member": "Rh(111)", "rev-vdW-DF2": 0.54, "r²SCAN+rVV10": 0.55, "optB88-vdW": 0.52, "RPBE": 0.5}, {"member": "Rh(211)", "rev-vdW-DF2": 0.5, "r²SCAN+rVV10": 0.59, "optB88-vdW": 0.41, "RPBE": 0.13}], "agreement": {"margin": 0.05, "all methods but RPBE": {"on_each_member's_sign": {"agree": 3, "disagree": 0}, "on_each_pair's_order": {"agree": 0, "disagree": 0, "too_close_to_tell": 3}}, "all methods": {"on_each_member's_sign": {"agree": 3, "disagree": 0}, "on_each_pair's_order": {"agree": 0, "disagree": 0, "too_close_to_tell": 3}}, "r²SCAN+rVV10 against rev-vdW-DF2": {"on_each_member's_sign": {"agree": 3, "disagree": 0}, "on_each_pair's_order": {"agree": 0, "disagree": 0, "too_close_to_tell": 3}, "mean_difference": 0.0467, "mean_absolute_difference_as_percent_of_the_mean_size": 9.0, "mean_absolute_difference_in_changes_between_members_as_percent_of_their_mean_size": null}, "optB88-vdW against rev-vdW-DF2": {"on_each_member's_sign": {"agree": 3, "disagree": 0}, "on_each_pair's_order": {"agree": 0, "disagree": 0, "too_close_to_tell": 3}, "mean_difference": -0.0433, "mean_absolute_difference_as_percent_of_the_mean_size": 8.3, "mean_absolute_difference_in_changes_between_members_as_percent_of_their_mean_size": null}, "RPBE against rev-vdW-DF2": {"on_each_member's_sign": {"agree": 3, "disagree": 0}, "on_each_pair's_order": {"agree": 0, "disagree": 0, "too_close_to_tell": 3}, "mean_difference": -0.16, "mean_absolute_difference_as_percent_of_the_mean_size": 30.8, "mean_absolute_difference_in_changes_between_members_as_percent_of_their_mean_size": null}}}]}